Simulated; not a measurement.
{"formula": "Ge2SiF8", "space_group": "C2/m", "property": "band gap under pressure", "method": {"name": "r²SCAN+rVV10, from cells of slightly less and more volume with the shape and atoms relaxed, at 0 K", "program": "dft", "known_error": "In our tests of r²SCAN on nine mostly stiff crystals without moments, the gap's dE/d ln V was on average 1.0 eV from the measured one and its dE/dP 7 meV per GPa, though a soft crystal's error per GPa can be many times that."}, "notes": ["Its molecules, chains or layers are only weakly bound to one another, so the modulus, and any slope per GPa, is rough.", "The remaining notes are on the crystal's structure and ground state.", "The gap of a halide in r²SCAN+rVV10 is typically 25 to 35% too narrow, by our tests."], "caution": "Some of these results are doubtful; see the notes after them.", "values": {"gap_slope_with_pressure_meV_per_GPa": -57.9, "gap_slope_with_log_volume_eV": 1.49, "least_direct_gap_slope_with_log_volume_eV": 1.4, "hydrostatic_bulk_modulus_GPa": 25.8}, "structure": {"cell": {"a": 9.066, "b": 6.766, "c": 4.989, "beta": 105.77}, "sites": [["Ge", "4i", 0.3525, 0, 0.7327], ["Si", "2a", 0, 0, 0], ["F", "4i", 0.1136, 0, 0.7821], ["F", "4i", 0.3989, 0, 0.1208], ["F", "8j", 0.112, 0.1762, 0.1988]], "relaxed_in": "r²SCAN+rVV10", "starting_structure": "a calculated one from the Alexandria database"}, "ground_state": {"method": "r²SCAN+rVV10", "program": "dft", "energy_above_hull_meV_per_atom": 30, "band_gap_eV": 5.24, "magnetic_order": "none"}, "notes_on_the_results": {"notes": ["With 2% less and more volume (steps of 0.02 in ln V), and the shape and atoms relaxed, the pressure changes by +0.58 and −0.45 GPa, which is a bulk modulus of 25.8 GPa. Each 1% of volume changes a by 0.21%, b by 0.08% and c by 0.73%, and the angles too.", "The r²SCAN+rVV10 gap changes by −31 meV when squeezed and by +28 meV when stretched, so dE/d ln V is 1.49 eV and dE/dP is −57.9 meV per GPa.", "The least direct gap changes by −29 meV when squeezed and by +27 meV when stretched, so its dE/d ln V is 1.40 eV and its dE/dP is −54.4 meV per GPa.", "Its elastic constants didn't settle whether the structure is mechanically stable, and these results are for it with its symmetry kept."]}, "run_times": {"this_property": ["r²SCAN+rVV10 relaxation in a fixed cell, 9 runs (11 atoms, 288 k-points): from 7 s (1 step) to 19 s (7 steps) on 16 vCPUs (AMD EPYC), summing to 1.9 min.", "r²SCAN+rVV10 single point with band energies, 3 runs (11 atoms, 64 k-points, bands at 64 k-points): 13 s each on 4 vCPUs (AMD EPYC), summing to 39 s.", "Together these used 33 vCPU-minutes."]}}